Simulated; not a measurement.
{"defect": "interstitial C", "place": "5.3 Å into the amorphous SiO₂ from interface 2, 4H-SiC(11-20) under nitrided SiO₂", "stack": "nitrided SiO₂ on 4H-SiC(11-20)", "series": ["interstitial C in a stack of nitrided SiO₂ on 4H-SiC(11-20), by its depth at interface 2, 4H-SiC(11-20) under nitrided SiO₂"], "model": "The clean cell has 251 atoms and is 10.7 × 10.1 Å in the plane. It repeats 15 Å of 4H-SiC and 12 Å of amorphous SiO₂, with no vacuum. In the plane the 4H-SiC has r²SCAN's lattice constant (a = 3.078 Å). The film is one small, fully bonded network of about 2.3 g/cm³, which stands in for the glass. Each face has seven Si–O and one C–Si bonds to the film, with six threefold N atoms in place of C. The cell is one of 48 networks that were annealed by switching bonds under a model of springs, with four H atoms on chosen sorts of site. The learned potential PET-MAD relaxed the lowest, and r²SCAN chose among eight for a low energy, a clean gap, a small field in the channel and a usual density. The cell was aged until 47 anneals and pushes with PET-MAD proposed nothing that r²SCAN put 0.01 eV lower. r²SCAN then relaxed its atoms and its period. A real interface has many local structures, and this is only one.", "method": "Plane-wave PAW DFT in our DFT code, with waves that fade out about a cutoff of 510 eV and end at 561, the one k-point (¼, ¼, ¼) and 0.01 eV of Gaussian smearing. The meta-GGA r²SCAN and the screened hybrid HSE06 each relaxed all the atoms, at a fixed lattice. The learned potential PET-MAD, which knows no charge, relaxed 76 starts near this site and proposed 25 forms. Rough neutral single points, and then the relaxed states' orbitals, suggested which charges could be stable with the Fermi level between about -1.6 and 4.7 eV on HSE06's scale below. No charge past ±4 was tried, nor past ±2 in a cell that differs from the clean one only by an O atom or an added H. r²SCAN relaxed the likeliest forms, and some that were built by rule, with the charge +2, +1, 0, −1 or −2. In each charge that it held, it also relaxed any new form among the lowest two that another learned potential found from those forms and 32 or more distortions. That search had two rounds, whose starts and forms are counted together, repeats included. The second had more and other distortions, and handed up to twice as many forms to r²SCAN. HSE06 relaxed the lowest of them and further starts, with the charge +2, +1, 0, −1 or −2. Each charge's lowest state was then solved again, in every functional, with a free spin and a search for lower electronic states. A charge counts only if it stays at the defect. Its periodic images are removed by this study's own solution of Komsa and Pasquarello's model, with a Gaussian charge and a fitted dipole between layers of calculated permittivity, lined up at the far atoms. As a check, HSE06 relaxed each state again in a cell of twice the area, without that search. A layer's band edges are calculated apart, in the same functional on a k-mesh, and lined up by the potential at its inner atoms. They are the bulk material's, and lack a thin layer's confinement, though a monolayer's are those of the lone sheet. A crystal's have r²SCAN's shift from spin–orbit coupling, which nothing else has, and a glass's lie in the tails of its bands. No energy has vibrations or temperature.", "known_errors": "Against 10 measured levels of dangling bonds at Si and SiC under SiO₂, HSE06 was 0.58 eV off on average (28% of the gap). That failed our check, as it did no better between like cases than predicting no change. On Si its +1/0 levels were on average 0.31 eV too low (28%), and its 0/−1 levels 0.13 eV too high (12%). On SiC those of a C adatom over a second-layer C, which may not be the measured centre, were 2.01 eV too high (62%). On the hollow site, which was tried afterwards, its +1/0 level was 0.43 eV too low (13%), and its 0/−1 level 0.92 eV too high (28%). Against 46 measured levels of main-group defects in bulk crystals, placed in the middle of such stacks' channels, HSE06 gave a value for 43, and was 0.13 eV off on average (7% of the gap). That missed our marks, but beat predicting no change between like cases. Against 24 measured levels of transition metals placed likewise, HSE06 was 0.18 eV off on average (13% of the gap). That passed our check. Against 9 measured levels in insulators, which are less surely assigned, HSE06 gave a value for 7, and was 0.54 eV off on average (8% of the insulator's calculated gap), mostly too low. That missed our marks, but beat predicting no change between like cases. Against 36 measured valence offsets at insulators, HSE06 was 0.73 eV off on average (36% of their size), mostly too low. That missed our marks, but beat predicting no change between like cases. HSE06's isotropic hyperfine couplings were a median of 22% from 9 measured ones. That missed our marks, but beat predicting no change between like cases. A 4×4 k-mesh moved r²SCAN's formation energies of seven defects by up to 0.03 eV (about 1%) in a stack on Si that is 12 Å wide, and a Si vacancy's by 0.18 eV (about 5%) in one of 11 Å. The search for forms had one round unless the method says two, and it can miss a lower one, above all in a glass. After one round, a harder search put some charge over 0.1 eV lower in r²SCAN in 18 of 70 random defects, by 0.55 eV on average (19% of those formation energies) and up to 1.3. After two, a third round did so in 8 of 50 others, by 0.47 eV on average (23% of those formation energies) and up to 1.0. A state with fewer than two unpaired electrons had our DFT code's light search for lower electronic states, and its standard one lowered none of 180 such states. In 139 defects, VASP's r²SCAN levels on the same structures differed by 0.02 eV on average (0.8% of the first layer's HSE06 gap).", "notes": ["In HSE06 these atoms have left their sites in the clean stack, by up to 1.9 Å: in charge +2, +1, 0 and −1, O249. The energies and levels of such a charge include that rearrangement.", "The defect may have further levels in its own layer's wider gap, since a charge whose orbital lies in the bands of 4H-SiC can't be kept on it here.", "At a level outside the gap of 4H-SiC, one of the two charges would in time give its carrier to those bands. It stays at the defect here, since this thin cell's gap is wider or its own atoms hold it."], "conventions": "Edges, levels and orbitals count from each functional's own valence edge of 4H-SiC, where that layer comes nearest to the defect. A formation energy has the Fermi level there, and exchanges atoms with graphite. A solid element has its r²SCAN structure, a dense k-mesh, and no spin unless it's Cr, Mn, Fe, Co or Ni. Atoms keep their numbers in the clean stack. The near atoms' places count from the defect's centre, with z across the layers. Each is at its periodic image nearest that, so a bond may cross the cell's edge. An IAO charge is an atom's charge in our DFT code's intrinsic atomic orbitals. A distortion includes any shift of whole layers against each other, which so small a cell can exaggerate.", "band_edges_eV": {"HSE06": {"4H-SiC": {"valence": 0.0, "conduction": 3.13}, "amorphous SiO₂": {"valence": -2.57, "conduction": 4.9}}, "HISS": {"4H-SiC": {"valence": 0.0, "conduction": 3.67}, "amorphous SiO₂": {"valence": -2.95, "conduction": 5.59}}, "TASK": {"4H-SiC": {"valence": 0.0, "conduction": 2.96}, "amorphous SiO₂": {"valence": -2.4, "conduction": 6.1}}, "r²SCAN": {"4H-SiC": {"valence": 0.0, "conduction": 2.6}, "amorphous SiO₂": {"valence": -2.14, "conduction": 4.22}}, "G₀W₀ from HSE06, in the bulk crystal, on HSE06's scale, with no like correction to the defect's levels": {"known_error": "G₀W₀'s edges aren't shown to be better than the hybrids'. It has no vertex terms or vibrations, its gap of Si is 1.41 eV, or 26% over the 1.12 measured at room temperature, and a start from r²SCAN made seven crystals' gaps 6 to 15% narrower.", "4H-SiC": {"valence": -0.68, "conduction": 3.01}}}, "lowest held charges as the Fermi level rises through the gap of 4H-SiC": {"HSE06": ["+2", "0"], "HISS": ["+2", "0"], "TASK": ["0"], "r²SCAN": ["0"]}, "charge_transition_levels": [{"charges": "+2/+1", "eV": {"HSE06": 0.45, "HISS": 0.73, "TASK": -0.1, "r²SCAN": -0.35}, "against 4H-SiC": {"in the gap": ["HSE06", "HISS"], "under the valence edge": ["TASK", "r²SCAN"]}, "in_HSE06": {"both_charges_can_be_the_lowest": false, "mass_weighted_distortion_angstrom_root_u": 8.4, "note": "The two charges differ in their bonds, so the distortion and any relaxation energy include that rebonding, which may have a barrier.", "from the edges of 4H-SiC, eV": {"over_valence": 0.45, "under_conduction": 2.68}, "from the edges of amorphous SiO₂, eV": {"over_valence": 3.02, "under_conduction": 4.45}, "at the fixed atoms of charge +2": {"vertical_level_eV": 2.63, "relaxation_energy_eV": 2.17}, "eV in a cell of twice the area": 0.36}}, {"charges": "+2/0", "eV": {"HSE06": 0.17, "HISS": 0.4, "TASK": -0.16, "r²SCAN": -0.24}, "against 4H-SiC": {"in the gap": ["HSE06", "HISS"], "under the valence edge": ["TASK", "r²SCAN"]}, "in_HSE06": {"both_charges_can_be_the_lowest": true, "mass_weighted_distortion_angstrom_root_u": 9.8, "note": "The two charges differ in their bonds, so the distortion and any relaxation energy include that rebonding, which may have a barrier.", "from the edges of 4H-SiC, eV": {"over_valence": 0.17, "under_conduction": 2.97}, "from the edges of amorphous SiO₂, eV": {"over_valence": 2.74, "under_conduction": 4.74}, "eV in a cell of twice the area": 0.11}}, {"charges": "+1/0", "eV": {"HSE06": -0.12, "HISS": 0.08, "TASK": -0.21, "r²SCAN": -0.12}, "against 4H-SiC": {"under the valence edge": ["HSE06", "TASK", "r²SCAN"], "in the gap": ["HISS"]}, "in_HSE06": {"both_charges_can_be_the_lowest": false, "mass_weighted_distortion_angstrom_root_u": 2.0, "from the edges of 4H-SiC, eV": {"over_valence": -0.12, "under_conduction": 3.25}, "from the edges of amorphous SiO₂, eV": {"over_valence": 2.45, "under_conduction": 5.02}, "at the fixed atoms of charge +1": {"vertical_level_eV": 1.1, "relaxation_energy_eV": 1.22}, "eV in a cell of twice the area": -0.14}}, {"charges": "0/−1", "eV": {"HSE06": 3.43, "HISS": 3.74, "TASK": 3.48, "r²SCAN": 2.88}, "against 4H-SiC": {"over the conduction edge": ["HSE06", "HISS", "TASK", "r²SCAN"]}, "in_HSE06": {"both_charges_can_be_the_lowest": true, "mass_weighted_distortion_angstrom_root_u": 9.0, "note": "The two charges differ in their bonds, so the distortion and any relaxation energy include that rebonding, which may have a barrier.", "from the edges of 4H-SiC, eV": {"over_valence": 3.43, "under_conduction": -0.29}, "from the edges of amorphous SiO₂, eV": {"over_valence": 6.0, "under_conduction": 1.47}, "at the fixed atoms of charge −1": {"vertical_level_eV": 1.04, "relaxation_energy_eV": 2.39}, "eV in a cell of twice the area": 3.44}}], "U = E(q+1) + E(q−1) − 2E(q), in eV, by q": {"+1": {"HSE06": -0.57, "HISS": -0.66, "TASK": -0.11, "r²SCAN": 0.22}, "0": {"HSE06": 3.55, "HISS": 3.67, "TASK": 3.7, "r²SCAN": 3.01}}, "charge_states": [{"charge": "+2", "formation_energy_eV": {"HSE06": 3.96, "HISS": 3.72, "r²SCAN": 4.81}, "in_HSE06": {"net_spin_moment_mu_B": 0, "atoms": [{"atom": "C252", "bonds_angstrom": {"O249": 1.109, "Si178": 2.002}, "bond_angles_degrees": [170.4], "iao_charge": 0.35}, {"atom": "Si178", "bonds_angstrom": {"O239": 1.566, "O229": 1.576, "O219": 1.589, "C252": 2.002}, "bond_angles_degrees": [93.2, 102.9, 103.8, 109.4, 117.0, 124.7], "iao_charge": 1.75, "iao_charge_in_the_clean_stack": 1.83}, {"atom": "O249", "bonds_angstrom": {"C252": 1.109}, "iao_charge": -0.04, "iao_charge_in_the_clean_stack": -0.92}, {"atom": "Si181", "bonds_angstrom": {"O221": 1.587, "O241": 1.597, "O248": 1.616, "O234": 1.752}, "bond_angles_degrees": [106.1, 107.8, 108.5, 108.6, 112.5, 113.2], "iao_charge": 1.8, "iao_charge_in_the_clean_stack": 1.84}], "new_bonds_angstrom": {"Si178–C252": 2.0, "Si181–O234": 1.75, "O249–C252": 1.11}, "broken_bonds_angstrom": {"Si178–O249": 3.1, "Si181–O249": 3.19}, "largest_move_of_a_host_atom_angstrom": {"within 5 Å": 1.47, "beyond": 0.36}, "localised_orbitals": [{"eV": 1.23, "spin": "both", "filling": 0.0, "share_on_the_near_atoms": 0.99, "largest_shares": {"C252": 0.58, "O249": 0.28}}, {"eV": 1.38, "spin": "both", "filling": 0.0, "share_on_the_near_atoms": 0.99, "largest_shares": {"C252": 0.56, "O249": 0.27}}], "included_correction_for_periodic_images_eV": 0.62, "near_atoms_angstrom": {"C252": [-0.09, -0.34, -0.04], "O249": [0.75, -0.07, -0.71], "Si178": [-1.37, -0.84, 1.42], "O229": [-0.22, -1.34, 2.37], "O239": [-1.91, 0.54, 1.93], "O248": [-2.14, 1.67, -1.02], "O240": [1.09, -2.63, 0.63], "O221": [0.27, 2.42, -1.86], "O219": [-2.4, -1.79, 0.67], "Si181": [-1.18, 1.93, -2.29], "O241": [-1.15, 0.59, -3.16], "Si177": [0.9, -2.53, 2.25], "O244": [-1.51, -2.01, -2.55], "Si185": [-2.19, -0.69, -3.21], "O208": [2.88, 2.77, 0.42], "Si187": [-3.65, 1.03, -1.33], "O238": [-3.41, -0.31, -2.2], "O234": [-1.87, 3.21, -3.26]}}, "change of HSE06's formation energy in a cell of twice the area, eV": 0.12, "higher_forms_without_the_electronic_search": {"r²SCAN": [{"eV_higher": 0.76, "net_spin_moment_mu_B": 0, "new_bonds_angstrom": {"Si177–C252": 1.95, "Si181–O234": 1.79, "O240–C252": 1.27, "O249–C252": 1.29}, "broken_bonds_angstrom": {"Si177–O240": 2.92, "Si181–O249": 3.78}}, {"eV_higher": 1.04, "net_spin_moment_mu_B": 0, "new_bonds_angstrom": {"Si177–C252": 1.92, "O240–C252": 1.2}, "broken_bonds_angstrom": {"Si177–O240": 2.88}}]}}, {"charge": "+1", "formation_energy_eV": {"HSE06": 4.41, "HISS": 4.45, "r²SCAN": 4.47}, "in_HSE06": {"net_spin_moment_mu_B": 1, "atoms": [{"atom": "C252", "bonds_angstrom": {"O249": 1.164, "Si181": 2.021, "Si178": 2.047}, "bond_angles_degrees": [118.4, 118.8, 121.7], "iao_charge": -0.02}, {"atom": "O249", "bonds_angstrom": {"C252": 1.164}, "iao_charge": -0.1, "iao_charge_in_the_clean_stack": -0.92}, {"atom": "Si178", "bonds_angstrom": {"O239": 1.578, "O229": 1.584, "O219": 1.605, "C252": 2.047}, "bond_angles_degrees": [99.3, 100.0, 107.1, 111.3, 115.4, 120.7], "iao_charge": 1.7, "iao_charge_in_the_clean_stack": 1.83}, {"atom": "Si181", "bonds_angstrom": {"O221": 1.577, "O241": 1.589, "O248": 1.594, "C252": 2.021}, "bond_angles_degrees": [96.5, 103.1, 106.4, 113.2, 114.4, 119.8], "iao_charge": 1.72, "iao_charge_in_the_clean_stack": 1.84}], "new_bonds_angstrom": {"Si178–C252": 2.05, "Si181–C252": 2.02, "O249–C252": 1.16}, "broken_bonds_angstrom": {"Si178–O249": 2.84, "Si181–O249": 2.78}, "largest_move_of_a_host_atom_angstrom": {"within 5 Å": 1.55, "beyond": 0.22}, "hirshfeld_spins": {"O249": 0.4, "C252": 0.21, "Si178": 0.11, "Si181": 0.11}, "hyperfine_couplings_MHz": [{"atom": "Si178", "isotope": "Si-29", "isotropic": -182.5, "principal_values": [-216.9, -165.5, -165.1]}, {"atom": "Si181", "isotope": "Si-29", "isotropic": -170.3, "principal_values": [-204.6, -153.1, -153.1]}, {"atom": "O249", "isotope": "O-17", "isotropic": -30.7, "principal_values": [-180.0, 38.9, 49.0]}, {"atom": "C252", "isotope": "C-13", "isotropic": -67.8, "principal_values": [-98.6, -86.8, -17.9]}], "localised_orbitals": [{"eV": -0.02, "spin": "down", "filling": 0.0, "share_on_the_near_atoms": 0.97, "largest_shares": {"O249": 0.36, "C252": 0.25, "Si178": 0.12, "Si181": 0.11}}, {"eV": 1.76, "spin": "up", "filling": 0.0, "share_on_the_near_atoms": 0.98, "largest_shares": {"C252": 0.54, "O249": 0.27}}, {"eV": 2.0, "spin": "down", "filling": 0.0, "share_on_the_near_atoms": 0.98, "largest_shares": {"C252": 0.53, "O249": 0.28}}], "included_correction_for_periodic_images_eV": 0.18, "near_atoms_angstrom": {"C252": [-0.01, 0.0, -0.07], "O249": [1.15, -0.01, 0.09], "Si178": [-1.29, -0.81, 1.31], "Si181": [-0.77, 1.17, -1.53], "O229": [-0.23, -1.42, 2.32], "O248": [-2.15, 1.51, -0.79], "O239": [-1.86, 0.51, 1.96], "O221": [0.32, 2.3, -1.69], "O241": [-0.95, 0.24, -2.8], "O240": [1.14, -2.71, 0.6], "O219": [-2.38, -1.75, 0.6], "Si177": [0.91, -2.56, 2.2], "O244": [-1.67, -2.25, -2.58], "Si185": [-2.18, -0.83, -3.12], "Si187": [-3.64, 1.0, -1.31], "O208": [2.92, 2.73, 0.43], "O238": [-3.41, -0.35, -2.17]}}, "change of HSE06's formation energy in a cell of twice the area, eV": 0.02, "higher_forms_without_the_electronic_search": {"r²SCAN": [{"eV_higher": 0.66, "net_spin_moment_mu_B": 1, "new_bonds_angstrom": {"Si178–C252": 1.92, "O249–C252": 1.21}, "broken_bonds_angstrom": {"Si178–O249": 2.97}}, {"eV_higher": 0.75, "net_spin_moment_mu_B": 1, "new_bonds_angstrom": {"Si178–C252": 1.9, "Si181–O234": 1.79, "O249–C252": 1.18}, "broken_bonds_angstrom": {"Si178–O249": 2.89, "Si181–O249": 3.02}}, {"eV_higher": 0.92, "net_spin_moment_mu_B": 1, "new_bonds_angstrom": {"Si181–C252": 1.9, "O249–C252": 1.2}, "broken_bonds_angstrom": {"Si181–O249": 2.77}}, {"eV_higher": 1.21, "net_spin_moment_mu_B": 1, "new_bonds_angstrom": {"Si181–C252": 1.87, "O221–C252": 1.2}, "broken_bonds_angstrom": {"Si181–O221": 2.87}}, {"eV_higher": 1.91, "net_spin_moment_mu_B": 1, "new_bonds_angstrom": {"O249–C252": 1.33}}]}}, {"charge": "0", "formation_energy_eV": {"HSE06": 4.29, "HISS": 4.53, "r²SCAN": 4.34}, "in_HSE06": {"net_spin_moment_mu_B": 0, "atoms": [{"atom": "C252", "bonds_angstrom": {"O249": 1.213, "Si181": 1.889, "Si178": 1.927}, "bond_angles_degrees": [116.1, 119.1, 122.9], "iao_charge": -0.19}, {"atom": "Si178", "bonds_angstrom": {"O239": 1.602, "O229": 1.612, "O219": 1.64, "C252": 1.927}, "bond_angles_degrees": [103.4, 103.5, 105.4, 111.1, 114.9, 117.2], "iao_charge": 1.61, "iao_charge_in_the_clean_stack": 1.83}, {"atom": "O249", "bonds_angstrom": {"C252": 1.213}, "iao_charge": -0.35, "iao_charge_in_the_clean_stack": -0.92}, {"atom": "Si181", "bonds_angstrom": {"O221": 1.602, "O241": 1.623, "O248": 1.626, "C252": 1.889}, "bond_angles_degrees": [99.2, 107.9, 109.4, 110.7, 114.6, 114.7], "iao_charge": 1.65, "iao_charge_in_the_clean_stack": 1.84}], "new_bonds_angstrom": {"Si178–C252": 1.93, "Si181–C252": 1.89, "O249–C252": 1.21}, "broken_bonds_angstrom": {"Si178–O249": 2.69, "Si181–O249": 2.74}, "largest_move_of_a_host_atom_angstrom": {"within 5 Å": 1.64, "beyond": 0.23}, "localised_orbitals": [{"eV": -0.05, "spin": "both", "filling": 1.0, "share_on_the_near_atoms": 0.97, "largest_shares": {"O249": 0.45, "C252": 0.21, "Si178": 0.11, "Si181": 0.1}}, {"eV": 3.74, "spin": "both", "filling": 0.0, "share_on_the_near_atoms": 0.94, "largest_shares": {"C252": 0.44, "O249": 0.29}}], "included_correction_for_periodic_images_eV": 0.0, "near_atoms_angstrom": {"C252": [0.0, 0.0, 0.0], "O249": [1.16, 0.04, 0.35], "Si181": [-0.68, 1.05, -1.42], "Si178": [-1.23, -0.81, 1.24], "O248": [-2.12, 1.45, -0.78], "O239": [-1.87, 0.44, 2.01], "O229": [-0.32, -1.51, 2.36], "O221": [0.29, 2.29, -1.72], "O241": [-0.95, 0.23, -2.79], "O240": [1.14, -2.74, 0.6], "O219": [-2.4, -1.77, 0.6], "Si177": [0.88, -2.56, 2.19], "O244": [-1.69, -2.27, -2.6], "Si185": [-2.17, -0.81, -3.1], "Si187": [-3.59, 0.98, -1.29], "O208": [2.91, 2.74, 0.44], "O238": [-3.43, -0.36, -2.19]}}, "change of HSE06's formation energy in a cell of twice the area, eV": 0.0, "higher_forms_without_the_electronic_search": {"r²SCAN": [{"eV_higher": 0.12, "net_spin_moment_mu_B": 0, "new_bonds_angstrom": {"Si177–C252": 1.9, "Si190–C252": 1.9, "O240–C252": 1.22}, "broken_bonds_angstrom": {"Si177–O240": 2.8, "Si190–O240": 2.76}}, {"eV_higher": 0.67, "net_spin_moment_mu_B": 0, "new_bonds_angstrom": {"Si178–Si181": 2.43, "O249–C252": 1.13}, "broken_bonds_angstrom": {"Si178–O249": 5.08, "Si181–O249": 4.42}}, {"eV_higher": 1.52, "net_spin_moment_mu_B": 0, "new_bonds_angstrom": {"Si168–O229": 1.61, "Si177–Si178": 2.33, "Si181–C252": 1.87, "O239–C252": 1.36, "O249–C252": 1.2}, "broken_bonds_angstrom": {"Si168–O239": 4.14, "Si177–O229": 3.47, "Si178–O249": 2.94, "Si181–O249": 2.89}}, {"eV_higher": 1.73, "net_spin_moment_mu_B": 0, "new_bonds_angstrom": {"Si177–C252": 1.89, "O240–C252": 1.3}, "broken_bonds_angstrom": {"Si177–O240": 2.82}}, {"eV_higher": 2.0, "net_spin_moment_mu_B": 0, "new_bonds_angstrom": {"Si181–C252": 1.88, "O249–C252": 1.3}, "broken_bonds_angstrom": {"Si181–O249": 2.59}}]}}, {"charge": "−1", "formation_energy_eV": {"HSE06": 7.72, "HISS": 8.27, "r²SCAN": 7.22}, "in_HSE06": {"net_spin_moment_mu_B": 1, "atoms": [{"atom": "C252", "bonds_angstrom": {"O249": 1.335, "Si181": 1.817, "Si178": 1.828}, "bond_angles_degrees": [105.4, 113.7, 139.4], "iao_charge": -0.51}, {"atom": "O249", "bonds_angstrom": {"C252": 1.335, "Si177": 1.899}, "bond_angles_degrees": [111.7], "iao_charge": -0.53, "iao_charge_in_the_clean_stack": -0.92}, {"atom": "Si178", "bonds_angstrom": {"O239": 1.607, "O229": 1.608, "O219": 1.645, "C252": 1.828}, "bond_angles_degrees": [100.5, 105.8, 106.2, 110.3, 110.4, 122.3], "iao_charge": 1.61, "iao_charge_in_the_clean_stack": 1.83}, {"atom": "Si181", "bonds_angstrom": {"O221": 1.626, "O248": 1.65, "O241": 1.656, "C252": 1.817}, "bond_angles_degrees": [100.2, 102.1, 102.4, 111.3, 117.5, 121.9], "iao_charge": 1.63, "iao_charge_in_the_clean_stack": 1.84}], "new_bonds_angstrom": {"Si177–O249": 1.9, "Si178–C252": 1.83, "Si181–C252": 1.82, "O249–C252": 1.33}, "broken_bonds_angstrom": {"Si178–O249": 2.53, "Si181–O249": 2.96}, "largest_move_of_a_host_atom_angstrom": {"within 5 Å": 1.89, "beyond": 0.39}, "hirshfeld_spins": {"C252": 0.46, "O249": 0.26, "Si181": 0.11}, "hyperfine_couplings_MHz": [{"atom": "C252", "isotope": "C-13", "isotropic": 37.2, "principal_values": [-16.0, -15.4, 143.0]}, {"atom": "O249", "isotope": "O-17", "isotropic": -33.2, "principal_values": [-125.8, 11.8, 14.3]}, {"atom": "Si181", "isotope": "Si-29", "isotropic": 45.0, "principal_values": [34.4, 49.2, 51.4]}, {"atom": "Si178", "isotope": "Si-29", "isotropic": 28.3, "principal_values": [21.7, 30.0, 33.0]}], "localised_orbitals": [{"eV": 0.13, "spin": "up", "filling": 1.0, "share_on_the_near_atoms": 0.97, "largest_shares": {"O249": 0.39, "C252": 0.24, "Si178": 0.11, "Si181": 0.08}}, {"eV": 0.4, "spin": "down", "filling": 1.0, "share_on_the_near_atoms": 0.97, "largest_shares": {"O249": 0.39, "C252": 0.25, "Si178": 0.11, "Si181": 0.08}}, {"eV": 2.13, "spin": "up", "filling": 1.0, "share_on_the_near_atoms": 0.99, "largest_shares": {"C252": 0.5, "O249": 0.27}}], "included_correction_for_periodic_images_eV": 0.15, "near_atoms_angstrom": {"C252": [-0.01, -0.29, 0.25], "Si181": [-0.52, 0.76, -1.14], "O249": [1.08, -0.54, 0.99], "Si178": [-1.41, -0.99, 1.2], "O248": [-2.03, 1.21, -0.63], "O221": [0.35, 2.04, -1.61], "O241": [-0.85, 0.01, -2.58], "O239": [-1.94, 0.19, 2.15], "O229": [-0.63, -2.01, 2.17], "Si177": [0.98, -2.24, 1.83], "O240": [1.29, -2.77, 0.29], "O219": [-2.67, -1.75, 0.47], "Si185": [-2.11, -0.88, -3.03], "Si187": [-3.51, 0.87, -1.19], "O208": [2.88, 2.7, 0.47], "O244": [-1.78, -2.43, -2.7], "O238": [-3.41, -0.41, -2.19]}}, "change of HSE06's formation energy in a cell of twice the area, eV": 0.02, "higher_forms_without_the_electronic_search": {"HSE06": [{"eV_higher": 0.19, "net_spin_moment_mu_B": 1, "new_bonds_angstrom": {"Si178–C252": 1.83, "Si181–C252": 1.79, "O249–C252": 1.3}, "broken_bonds_angstrom": {"Si178–O249": 2.65, "Si181–O249": 2.78}}], "r²SCAN": [{"eV_higher": 0.08, "net_spin_moment_mu_B": 1, "new_bonds_angstrom": {"Si178–C252": 1.85, "Si181–C252": 1.81, "O249–C252": 1.29}, "broken_bonds_angstrom": {"Si178–O249": 2.66, "Si181–O249": 2.78}}, {"eV_higher": 0.26, "net_spin_moment_mu_B": 1, "new_bonds_angstrom": {"Si177–C252": 1.83, "Si190–C252": 1.82, "O240–C252": 1.28}, "broken_bonds_angstrom": {"Si177–O240": 2.79, "Si190–O240": 2.7}}, {"eV_higher": 0.35, "net_spin_moment_mu_B": 1, "new_bonds_angstrom": {"Si178–C252": 1.84, "Si181–C252": 1.8, "O249–C252": 1.31}, "broken_bonds_angstrom": {"Si178–O249": 2.83, "Si181–O249": 2.56}}]}}], "to_add_to_HSE06's_formation_energies_eV": {"with C from 4H-SiC that is in equilibrium with the element Si": 0.55}, "charges_tried_and_not_held": {"HSE06": {"−2": "an electron lay in the stack's own empty states, wholly or in part"}, "r²SCAN": {"−2": "an electron lay in the stack's own empty states, wholly or in part"}}, "agreement_of_the_functionals": {"formation_energies_of_one_sign": "4 of 4"}, "run_times": ["r²SCAN relaxation in our DFT code, 39 runs (251 to 252 atoms): 35 to 1,304 s each on 16 vCPUs (AMD EPYC, Intel Xeon).", "search of the defect's forms with the learned potential PET-MAD, 2 runs (252 atoms): 528 to 566 s each on 16 vCPUs (AMD EPYC).", "r²SCAN single point with a search for lower states in our DFT code, 5 runs (251 to 252 atoms): 76 to 392 s each on 16 vCPUs (AMD EPYC, Intel Xeon, Intel Xeon 6975P-C).", "r²SCAN rough single points on the proposed forms in our DFT code, 7 runs (252 atoms): 41 to 174 s each on 16 vCPUs (AMD EPYC, Intel Xeon).", "relaxations with a learned potential, and not DFT, 8 runs (252 atoms): 9 to 20 s each on one shared H100.", "HSE06 relaxation in our DFT code, 7 runs (251 to 252 atoms): 217 to 2,800 s each on 16 vCPUs (AMD EPYC, Intel Xeon).", "HSE06 single point with a search for lower states in our DFT code (251 atoms): 25 s on one H200.", "HSE06 single point with a search for lower states in our DFT code, 5 runs (252 atoms): 1,190 to 12,930 s each on 16 vCPUs (Intel Xeon).", "HISS single point with a search for lower states in our DFT code, 4 runs (252 atoms): 42 to 72 s each on one H100.", "HISS single point with a search for lower states in our DFT code (251 atoms): 45 s on one H200.", "TASK single point with a search for lower states in our DFT code, 4 runs (252 atoms): 10 to 17 s each on one H100.", "TASK single point with a search for lower states in our DFT code (251 atoms): 71 s on 16 vCPUs (AMD EPYC).", "HSE06 single point with a search for lower states in our DFT code, 4 runs (252 atoms): 31 to 80 s each on one H100.", "r²SCAN relaxation in our DFT code (251 atoms): 15 s on one H100.", "HSE06 relaxation in our DFT code (502 atoms): 31 s on one H200.", "HSE06 relaxation in our DFT code, 4 runs (503 atoms): 36 to 61 s each on one H100."]}